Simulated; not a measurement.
{"fragment": "RhCl(CO)2", "formula": "RhC2O2Cl", "face": "Rh(111)", "about": "Part of a network of reactions for the thermal atomic layer deposition of Rh on itself. The slab was cut from the crystal at rev-vdW-DF2's lattice (a = 3.811 Å), and is 6.6 Å thick, with its lowest 50% of atoms held. In rev-vdW-DF2's tests of this slab with Cl, CO and an adatom, a finer k-mesh than the energies' moved an energy of adsorption by up to 0.01 eV (0.6%), a wider cell (where the site was the same) by 0.04 eV (2.1%), and more held layers by 0.06 eV (3.0%), where the percentages are of those energies' mean size. The clean slab has no moment in rev-vdW-DF2, but r²SCAN+rVV10 has a magnetic state that is 3 meV an atom lower, which isn't used.", "method": "Plane-wave PAW DFT. rev-vdW-DF2 made the structures and vibrations, from starts that learned potentials proposed, and r²SCAN+rVV10, optB88-vdW and RPBE are single points on those structures. optB88-vdW is close kin to rev-vdW-DF2, so their agreement shows little, and RPBE has no dispersion, so it binds large fragments too weakly. A star marks what is adsorbed. Each fragment is alone in its cell on a clean face, where a film that grows is crowded and rough. Energies are electronic, with no zero-point energy unless they say so. The slab is Rh64, with its lowest 32 atoms held, in a cell of 1.01 nm² by 25 Å, with a dipole correction. Its k-mesh is 2×2 shifted for structures and 3×3 shifted for energies, which are extrapolated from a Gaussian smearing of 0.2 eV. Each energy had a search for lower electronic states. rev-vdW-DF2's also tested for a magnet, and the other methods have spin only where it found one. Free molecules and solids were relaxed in rev-vdW-DF2 too, in cells and meshes of their own, and each method has one cutoff for them and the slab. Atoms count as bonded within 1.22 times the sum of their covalent radii plus 0.1 Å, and hollows of different stacking aren't told apart. Wavenumbers are with the slab held still, so by the reduced mass the stretch of a bond to one of its atoms is too low, by up to about half where that atom is much the lighter.", "search": "The learned potential PET-MAD relaxed 64 starts, which were made by bringing the free molecule down onto the face, and as that could put its centre on the slab, 48 more that were docked. It then tried 32 changes to the lowest. Another learned potential relaxed 96 more starts. DFT relaxed 5 of the proposed structures.", "known_errors": ["Against 9 binding energies of H, O and small molecules on Ru, Rh and Ir, derived from measurements, the mean absolute error was 0.33 eV (29% of the mean size) in rev-vdW-DF2, 0.49 (43%) in r²SCAN+rVV10, 0.33 (29%) in optB88-vdW and 0.29 (25%) in RPBE. In rev-vdW-DF2, all of them were too strong. RPBE's error is mostly that of NH₃ and two alkanes, which it binds too weakly or not at all. In rev-vdW-DF2, 7 differences between them of over 0.2 eV (0.61 on average) were 25% off, and 100% had the right sign. So rev-vdW-DF2 missed our pass mark (0.2 eV and 25%, with differences under 50% off and 85% right in sign). Trends between faces are barely tested. No measured case had a halogen, a precursor or a large ligand, or was on Mo or a compound.", "In all 26 whole reactions that were checked against tabulated enthalpies (of metal halides, carbonyls and RuO₄), all four methods put the way from the gaseous precursor to the film too far uphill, by a mean 1.6 to 1.9 eV a molecule (47% to 57% of the mean size). Their spread doesn't show this error, and how it's shared among the steps is unknown.", "A random 75 early fragments were searched again, about three times as hard and from another seed. In rev-vdW-DF2 that found a state over 0.1 eV lower (3% of a mean formation energy) in 6 of them, by at most 0.8 eV. The larger ones among them had had about 50 to 65 starts on PET-MAD, where later ones have 112."], "first_starts_that_became_something_else_on_PET-MAD": {"Rh(CO)2* + Cl*": 2, "RhCl(CO)* + CO*": 1}, "adsorption_energy_eV": {"reaction": "RhCl(CO)2(g) → RhCl(CO)2*", "rev-vdW-DF2": -3.58, "r²SCAN+rVV10": -4.14, "optB88-vdW": -3.53, "RPBE": -1.92, "range": "2.22 eV, 67% of their mean size (0.61 eV without RPBE)", "signs": "agree"}, "formation_energy_eV": {"reaction": "Rh(solid) + 2 CH4(g) + 2 H2O(g) + HCl(g) → RhCl(CO)2* + 6.5 H2(g)", "rev-vdW-DF2": 1.46, "r²SCAN+rVV10": 1.51, "optB88-vdW": 1.25, "RPBE": 2.72, "range": "1.47 eV, 85% of their mean size (0.26 eV without RPBE)", "signs": "agree"}, "desorption": {"about": "Whole, by detailed balance with an ideal gas, assuming that every collision sticks with no barrier, on 15 sites a nm². It may react sooner. The adsorbate's atoms vibrate harmonically on a rigid slab, with imaginary modes and those under 50 cm⁻¹ raised to that, which understates the entropy of what is loosely bound.", "°C": [200, 300, 400], "rev-vdW-DF2_zero_point_change_on_adsorbing_eV": -0.01, "free_energy_of_adsorption_at_10_Pa_eV": {"rev-vdW-DF2": [-2.17, -1.88, -1.6], "r²SCAN+rVV10": [-2.73, -2.44, -2.16], "optB88-vdW": [-2.13, -1.84, -1.56], "RPBE": [-0.51, -0.23, 0.06]}, "log10_rate_constant_per_s": {"rev-vdW-DF2": [-19.3, -12.8, -8.3], "r²SCAN+rVV10": [-25.3, -17.7, -12.5], "optB88-vdW": [-18.9, -12.4, -8.0], "RPBE": [-1.7, 1.7, 4.1], "range": [23.6, 19.4, 16.6], "range_without_RPBE": [6.4, 5.3, 4.5]}}, "in_rev-vdW-DF2": {"bonded": "Rh to 3 Rh; C to 1 Rh (×2); Cl to 2 Rh", "bonds_to_the_slab_Å": {"Rh1–Rh(s)": [2.5, 2.72, 2.73], "C2–Rh(s)": [1.94], "C4–Rh(s)": [1.98], "Cl6–Rh(s)": [2.5, 2.54]}, "own_bonds_Å": {"Rh1–C2": 2.02, "C2–O3": 1.18, "Rh1–C4": 2.0, "C4–O5": 1.18, "Rh1–Cl6": 2.59}, "bader_charge_e": -0.54, "bader_charges_e": {"Rh1": 0.34, "C2": 0.85, "O3": -1.07, "C4": 0.83, "O5": -1.07, "Cl6": -0.41}, "work_function_eV": {"clean": 5.43, "with_it": 5.62}, "d_band_centre_of_the_bonded_atoms_when_clean_eV": -1.77, "largest_move_of_a_slab_atom_Å": 0.21, "wavenumbers_cm-1": "46 62 74 90 103 135 170 193 204 211 380 392 397 409 446 481 1799 1821", "poses_and_their_eV_above_it_on_the_structures_mesh": [["Rh to 3 Rh; C to 1 Rh (×2); Cl to 2 Rh", 0.0], ["Rh to 3 Rh; C to 1 Rh; Cl to 1 Rh", 0.23], ["Rh to 3 Rh; C to 1 Rh; Cl to 2 Rh", 0.23]], "structure_Å": "Rh1 0.00 0.00 2.14; C2 -0.46 -1.96 2.08; O3 -0.61 -2.64 3.04; C4 -1.91 0.60 2.18; O5 -2.63 0.78 3.09; Cl6 2.55 -0.42 2.13; Rh(s) -1.81 0.63 0.21; Rh(s) -0.42 -1.82 0.14; Rh(s) 0.92 0.65 -0.09; Rh(s) 2.30 -1.77 0.04; Rh(s) 3.61 0.61 0.06"}, "run_times": ["a search for a fragment's poses with the learned potential PET-MAD (70 atoms): 605 s on 16 vCPUs (AMD EPYC).", "relaxations with a learned potential, and not DFT (70 atoms): 27 s on one shared H100.", "rev-vdW-DF2 relaxation of a slab, 6 runs (64 to 70 atoms): 27 to 197 s each on 16 vCPUs (AMD EPYC).", "rev-vdW-DF2 single point on a slab, with a search for lower electronic states, 3 runs (64 to 70 atoms): 18 to 247 s each on 16 vCPUs (AMD EPYC).", "r²SCAN+rVV10 single point on a slab, with a search for lower electronic states, 2 runs (64 to 70 atoms): 101 to 186 s each on 16 vCPUs (AMD EPYC).", "optB88-vdW single point on a slab, with a search for lower electronic states, 2 runs (64 to 70 atoms): 40 to 51 s each on 16 vCPUs (AMD EPYC).", "RPBE single point on a slab, with a search for lower electronic states, 2 runs (64 to 70 atoms): 29 to 39 s each on 16 vCPUs (AMD EPYC).", "rev-vdW-DF2 force constants of an adsorbate by finite differences in the DFT code (70 atoms): 682 s on 16 vCPUs (AMD EPYC)."]}